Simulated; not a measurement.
{"formula": "TiH2Cl3", "space_group": "P6_3/mmc", "property": "electric field gradients and quadrupole couplings", "method": {"name": "r²SCAN+U+rVV10 (U = 1.4 eV on Ti)", "program": "dft", "known_error": "In our tests on 74 crystals, none a known magnet or with a U, 83 quadrupole couplings lay typically 10% from the measured ones, but small ones can be far off, and in four salts with nearly degenerate d orbitals Fe's Mössbauer splittings were mostly 1.6 to 3 times too large."}, "notes": ["The gradients are for atoms at rest. Vzz is the tensor's principal value of largest size. A coupling is the size of eQVzz/h, for the isotope's tabulated quadrupole moment Q (Stone, IAEA, INDC(NDS)-0833, 2021).", "The gradients are those of the magnetic state, whose order, uneven filling of the orbitals or slight distortion can give a site a gradient or an asymmetry that the structure's symmetry forbids. Where it makes a site's atoms differ, the largest is given. An NQR line leaves out the hyperfine field of that order, which would split it.", "Our tests had no ²H.", "The remaining notes are on the crystal's structure and ground state.", "In our tests on five chlorides and bromides, the gap in r²SCAN with a U was up to 1.5 eV too narrow.", "r²SCAN+U+rVV10 can choose the wrong magnetic order, or give one to a crystal that really has none.", "A U can give moments to a compound with one d electron that really has none, as it does the metal SrVO₃, and VO₂, whose ions really pair."], "caution": "The crystal's structure or ground state is in some doubt; see the notes after the results.", "structure": {"cell": {"a": 6.969, "c": 5.879}, "sites": [["Ti", "2a", 0, 0, 0], ["H", "4f", "1/3", "2/3", 0.1867], ["Cl", "6h", 0.8403, 0.6806, 0.25]], "relaxed_in": "r²SCAN+U+rVV10 (U = 1.4 eV on Ti)", "starting_structure": "a calculated one from the Alexandria database"}, "values": {"sites": {"Ti": {"Vzz_1e21_V_per_m2": -9.81, "asymmetry": 0.0, "isotope": "49Ti", "quadrupole_coupling_size_MHz": 58.6, "highest_NQR_line_MHz": 12.6}, "H": {"Vzz_1e21_V_per_m2": 3.25, "asymmetry": 0.0, "isotope": "2H", "quadrupole_coupling_size_MHz": 0.225, "highest_NQR_line_MHz": 0.169}, "Cl": {"Vzz_1e21_V_per_m2": -6.99, "asymmetry": 0.28, "Vzz_axis": "at right angles to c", "isotope": "35Cl", "quadrupole_coupling_size_MHz": 13.8, "highest_NQR_line_MHz": 7.0}}}, "ground_state": {"method": "r²SCAN+U+rVV10", "program": "dft", "energy_above_hull_meV_per_atom": 28, "magnetic_order": "antiferromagnetic"}, "notes_on_the_results": {"notes": ["By Löwdin's projections, Cl's p orbital along the axis of Vzz holds 1.88 electrons, and the two across it 1.77 each on average. These counts move charge from anions to cations, so they compare only between sites with like neighbours, and to about 0.03 electron. In our tests an imbalance of under 0.2 electron followed the gradient poorly.", "The remaining notes are on the crystal's structure and ground state.", "The electrons with a U may settle in several states, and this is the lowest that a search found in this cell."]}, "run_times": {"this_property": ["r²SCAN+U+rVV10 single point with electric field gradients (24 atoms, 80 k-points, spin-polarised): 12 s on 16 vCPUs (AMD EPYC).", "r²SCAN+U+rVV10 single point (24 atoms, 80 k-points, spin-polarised): 43 s on 16 vCPUs (Intel Xeon).", "Together these used 15 vCPU-minutes."]}}